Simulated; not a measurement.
{"formula": "Ba4CoRe2O12", "space_group": "R-3m", "property": "lattice thermal conductivity", "of": {"temperature_K": 300}, "method": {"name": "the phonons' Boltzmann equation with three-phonon, four-phonon and isotope scattering but none by spins, and wave-like tunnelling between branches, on forces from r²SCAN+U", "program": "The DFT code, phono3py 4.13 and FourPhonon 1.3, with our own scripts for the force constants", "known_error": "In our test of r²SCAN near 300 K on 44 crystals that are bonded in three dimensions, it lay typically 13% above single crystals' measured values and 50% above polycrystals', and one in ten was off by a factor of 2. None of those was a metal or a magnet, or held hydrogen."}, "notes": ["The crystal is taken as perfectly ordered, and any mixing of its elements on one kind of site, as in a solid solution, would usually lower the conductivity, and greatly if their masses differ widely.", "The conductivity is a mean over directions, for the perfect lattice as it is at 0 K, whether or not that survives to this temperature.", "The force constants were fitted to the forces in 74 randomly displaced supercells, with Born charges found by perturbation theory with PBEsol+U, on the crystal as relaxed in that, with a U of 3.32 eV on Co.", "The forces are those of the ferromagnetic state that was calculated, at 0 K. Heat that the spins carry is left out, and so is their scattering of phonons. That scattering would lower the lattice's part, above all where the spins are disordered. In our test at 300 K, MnF₂, MnO and MnTe, and NiO and Fe₂O₃ with a U, came out at 0.7 to 1.4 times their measured conductivities, but Cr₂O₃ at 3.4 times.", "The strongest bonds set the cubic forces' share, which says little of a loosely held atom.", "The carriers' medians are weighted by the heat that each mode carries, and that of the free path needn't be the product of the other two. These medians follow whichever modes still carry the heat, so more scattering can raise them.", "Branches are counted from the lowest at each wavevector.", "The phonons' mesh has 441 wavevectors, and a listed mode's share of the heat is that of all its equivalent wavevectors together. The modes nearest Γ also stand for the longer waves that the mesh misses, so their shares, and those of the lowest frequencies, depend on the mesh.", "Tunnelling between branches is in the conductivity, and is left out of the shares of the heat and of the medians.", "An element's sites are numbered in the order in which the structure lists them.", "The heat capacity and the diffusivity too are the vibrations' alone.", "Wavevectors q are in the reciprocal axes of the conventional cell.", "The values leave out spin–orbit coupling.", "The remaining notes are on the crystal's structure and ground state.", "In our tests on oxides, the gap in r²SCAN with a U missed measured ones by 0.5 eV on average, and was about as often too wide as too narrow.", "r²SCAN+U can choose the wrong magnetic order, or give one to a crystal that really has none."], "caution": "The crystal's structure or ground state is in some doubt; see the notes after the results.", "structure": {"cell": {"a": 5.715, "c": 27.807}, "sites": [["Ba", "6c", 0, 0, 0.131], ["Ba", "6c", 0, 0, 0.2919], ["Co", "3a", 0, 0, 0], ["Re", "6c", 0, 0, 0.4192], ["O", "18h", 0.1562, 0.8438, 0.4541], ["O", "18h", 0.1567, 0.8433, 0.6229]], "relaxed_in": "r²SCAN+U (U = 2.3 eV on Co)", "starting_structure": "a calculated one from the Materials Project"}, "values": {"conductivity_W_per_m_K": 3.1, "conductivity_by_axis_W_per_m_K": {"a": 3.4, "b": 3.4, "c": 2.4}, "isotopically_pure_conductivity_W_per_m_K": 3.1, "conductivity_in_100_nm_grains_W_per_m_K": 2.5, "conductivity_by_axis_within_one_100_nm_grain_W_per_m_K": {"a": 2.8, "b": 2.8, "c": 1.9}, "frequency_below_which_heat_is_carried_in_100_nm_grains_cm-1": {"50%": 67, "90%": 341}, "percent_of_heat_by_the_lowest_three_branches_in_100_nm_grains": 51, "lattice_thermal_diffusivity_mm2_per_s": 1.3, "isochoric_heat_capacity_MJ_per_m3_K": 2.4, "heat_carriers": {"median_free_path_nm": 18, "median_speed_km_per_s": 2.3, "median_lifetime_ps": 7.3, "percent_of_heat_capacity_that_carries_half_the_heat": 1.2}, "frequency_below_which_heat_is_carried_cm-1": {"50%": 55, "90%": 290}, "percent_of_heat_by_frequency_cm-1": {"0 to 50": 37, "50 to 100": 38, "100 to 150": 7, "150 to 200": 5, "200 to 250": 1, "250 to 300": 2, "300 to 350": 3, "350 to 400": 3, "over 400": 4}, "percent_of_heat_by_branch": {"1": 16, "2": 19, "3": 24, "4": 4, "5": 5, "6": 3, "7 to 57": 29}, "modes_that_carry_the_most_heat": [{"branch": 3, "at": "q = (1/7, 0, 0)", "equivalent_wavevectors": 6, "frequency_cm-1": 49, "speed_km_per_s": 4.9, "lifetime_ps": 13, "percent_of_heat": 5.6}, {"branch": 3, "at": "q = (1/7, 0, 1/3)", "equivalent_wavevectors": 6, "frequency_cm-1": 54, "speed_km_per_s": 4.9, "lifetime_ps": 12, "percent_of_heat": 4.2}, {"branch": 3, "at": "q = (0, 1/7, 1/3)", "equivalent_wavevectors": 6, "frequency_cm-1": 49, "speed_km_per_s": 4.6, "lifetime_ps": 11, "percent_of_heat": 3.5}, {"branch": 3, "at": "q = (0, 0, 1/3)", "equivalent_wavevectors": 2, "frequency_cm-1": 19, "speed_km_per_s": 4.7, "lifetime_ps": 60, "percent_of_heat": 2.5}, {"branch": 2, "at": "q = (1/7, 0, 0)", "equivalent_wavevectors": 6, "frequency_cm-1": 27, "speed_km_per_s": 2.8, "lifetime_ps": 18, "percent_of_heat": 2.3}, {"branch": 2, "at": "q = (0, 1/7, 1/3)", "equivalent_wavevectors": 6, "frequency_cm-1": 31, "speed_km_per_s": 2.9, "lifetime_ps": 17, "percent_of_heat": 2.1}, {"branch": 1, "at": "q = (0, 1/7, 1/3)", "equivalent_wavevectors": 6, "frequency_cm-1": 28, "speed_km_per_s": 2.7, "lifetime_ps": 17, "percent_of_heat": 1.8}, {"branch": 3, "at": "q = (1/7, 0, 2/3)", "equivalent_wavevectors": 6, "frequency_cm-1": 61, "speed_km_per_s": 4.2, "lifetime_ps": 8.6, "percent_of_heat": 1.7}], "heat_capacity_weighted_anharmonic_linewidth_percent_of_frequency": 2.1, "cubic_forces_at_classical_thermal_displacements_percent_of_harmonic": 16, "four_phonon_percent_of_heat_carrying_phonons_scattering": 7, "tunnelling_percent_of_conductivity": 12}, "ground_state": {"method": "r²SCAN+U", "program": "dft", "energy_above_hull_meV_per_atom": 0, "magnetic_order": "ferromagnetic", "kind_of_order_is_decided_in_this_method": false}, "notes_on_the_results": {"notes": ["The conductivity would be 7% higher without four-phonon scattering, and unchanged in the relaxation-time approximation.", "Our own correction for the longest sound waves, which phono3py's mesh samples poorly, gives 9% of the conductivity.", "The grains' walls are taken to scatter every phonon. The conductivity in grains includes 0.37 W/(m K) of tunnelling, which was calculated again with the walls' scattering added to the modes' widths. The values by axis within one grain include tunnelling.", "Tunnelling isn't calculated again for the mean values without four-phonon scattering and with one isotope of each element, but is held at 0.37 W/(m K).", "By the fitted force constants, the lowest optical mode at Γ is 75 cm⁻¹, moving the atoms mostly perpendicular to c, with 50% of its kinetic energy on Ba (25% on Ba2 and 25% on Ba1), 35% on Re and 16% on O; and the lowest mode of the waves that double the cell, at q = (0, 0, 3/2), is 40 cm⁻¹, moving the atoms mostly perpendicular to c, with 44% of its kinetic energy on Ba (36% on Ba2), 30% on Re and 18% on O (12% on O2). Under 40 cm⁻¹ the fit can be off by tens of cm⁻¹, and can hide a weak instability. A mode can be low because its atoms are heavy, so these shares needn't show which atom is held most loosely.", "A separate calculation of its harmonic spectrum, by frozen waves, found no imaginary mode at its own wavevectors.", "The remaining notes are on the crystal's structure and ground state.", "The magnetic order is undecided, since the lowest states are too close to rank with confidence.", "The gap depends on the order: in r²SCAN+U and on the same k-points, another state, with opposed spins and no net moment, has a gap that is 0.11 eV wider."]}, "run_times": {"this_property": ["Drawing of randomly displaced supercells: 2 s on 4 vCPUs (AMD EPYC).", "r²SCAN+U single point, 78 runs (spin-polarised): from 31 s (57 atoms, 2×2×2 k-mesh) to 7.3 min (95 atoms, 2×2×2 k-mesh) on 16 vCPUs (AMD EPYC), summing to 1.7 h.", "PBEsol+U single point, 5 runs (19 atoms, spin-polarised): from 8 s (25 k-points, light settings) to 27 s (196 k-points) on 4 vCPUs (AMD EPYC), summing to 66 s.", "PBEsol+U search for the lowest filling of the orbitals, 2 runs (19 atoms, 16 k-points, spin-polarised, light settings): 6 to 21 s each on 4 vCPUs (AMD EPYC).", "PBEsol+U relaxation (19 atoms, 32 k-points, spin-polarised, 7 steps): 24 s on 4 vCPUs (AMD EPYC).", "PBEsol+U single point with band energies, 5 runs (19 atoms, 196 k-points, spin-polarised): from 10 s (bands at 24 k-points) to 17 s (bands at 48 k-points) on 16 vCPUs (AMD EPYC), summing to 65 s.", "PBEsol+U DFPT permittivity and Born charges with their ground state (19 atoms, 64 k-points, further k-points of its own for the field's response, spin-polarised): 78 s on 16 vCPUs (AMD EPYC).", "phono3py and FourPhonon, phonon Boltzmann transport with three-phonon scattering and randomly sampled four-phonon processes, after a fit of force constants to given forces (19 atoms, 441 three-phonon q-points): 6.1 min on 16 vCPUs (AMD EPYC).", "Together these used 29 vCPU-hours."]}}